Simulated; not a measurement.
{"formula": "Pd2ZrO6", "space_group": "P-31m", "property": "lattice thermal conductivity", "of": {"temperature_K": 300}, "method": {"name": "the phonons' Boltzmann equation with three-phonon, four-phonon and isotope scattering, and wave-like tunnelling between branches, on forces from r²SCAN", "program": "The DFT code, phono3py 4.13 and FourPhonon 1.3, with our own scripts for the force constants", "known_error": "In our test of r²SCAN near 300 K on 44 crystals that are bonded in three dimensions, it lay typically 13% above single crystals' measured values and 50% above polycrystals', and one in ten was off by a factor of 2."}, "notes": ["The conductivity is a mean over directions, for the perfect lattice as it is at 0 K, whether or not that survives to this temperature.", "The force constants were fitted to the forces in 100 randomly displaced supercells, with Born charges found by perturbation theory with r²SCAN.", "The strongest bonds set the cubic forces' share, which says little of a loosely held atom.", "The carriers' medians are weighted by the heat that each mode carries, and that of the free path needn't be the product of the other two. These medians follow whichever modes still carry the heat, so more scattering can raise them.", "Branches are counted from the lowest at each wavevector.", "The phonons' mesh has 1,331 wavevectors, and a listed mode's share of the heat is that of all its equivalent wavevectors together. The modes nearest Γ also stand for the longer waves that the mesh misses, so their shares, and those of the lowest frequencies, depend on the mesh.", "Tunnelling between branches is in the conductivity, and is left out of the shares of the heat and of the medians.", "The grains' walls are taken to scatter every phonon. The values by axis within one grain include tunnelling.", "The crystal is taken as perfectly ordered, and any mixing of its elements on one kind of site, as in a solid solution, would usually lower the conductivity, and greatly if their masses differ widely.", "Wavevectors q are in the reciprocal axes of the conventional cell.", "The remaining notes are on the crystal's structure and ground state.", "In our tests on compounds of Rh, Ir, Pd, Pt or Au with oxygen or a halogen, the gap in r²SCAN was typically 30 to 50% narrower than HSE06's, which may itself be too wide."], "values": {"conductivity_W_per_m_K": 24, "conductivity_by_axis_W_per_m_K": {"a": 27, "b": 27, "c": 17}, "isotopically_pure_conductivity_W_per_m_K": 24, "conductivity_in_100_nm_grains_W_per_m_K": 13, "conductivity_by_axis_within_one_100_nm_grain_W_per_m_K": {"a": 14, "b": 14, "c": 10}, "frequency_below_which_heat_is_carried_in_100_nm_grains_cm-1": {"50%": 122, "90%": 268}, "percent_of_heat_by_the_lowest_three_branches_in_100_nm_grains": 66, "lattice_thermal_diffusivity_mm2_per_s": 8.8, "isochoric_heat_capacity_MJ_per_m3_K": 2.7, "heat_carriers": {"median_free_path_nm": 70, "median_speed_km_per_s": 3.4, "median_lifetime_ps": 17, "percent_of_heat_capacity_that_carries_half_the_heat": 1.6}, "frequency_below_which_heat_is_carried_cm-1": {"50%": 93, "90%": 206}, "percent_of_heat_by_frequency_cm-1": {"0 to 50": 18, "50 to 100": 39, "100 to 150": 20, "150 to 200": 11, "200 to 250": 5, "250 to 300": 2, "over 300": 4}, "percent_of_heat_by_branch": {"1": 35, "2": 18, "3": 26, "4": 4, "5": 3, "6": 2, "7 to 27": 11}, "modes_that_carry_the_most_heat": [{"branch": 3, "at": "q = (1/11, 0, 0)", "equivalent_wavevectors": 6, "frequency_cm-1": 50, "speed_km_per_s": 7.2, "lifetime_ps": 89, "percent_of_heat": 6.4}, {"branch": 1, "at": "q = (1/11, 0, 1/11)", "equivalent_wavevectors": 12, "frequency_cm-1": 30, "speed_km_per_s": 3.2, "lifetime_ps": 210, "percent_of_heat": 5.2}, {"branch": 1, "at": "q = (1/11, 0, 0)", "equivalent_wavevectors": 6, "frequency_cm-1": 26, "speed_km_per_s": 3.7, "lifetime_ps": 240, "percent_of_heat": 4.6}, {"branch": 3, "at": "q = (1/11, 0, 1/11)", "equivalent_wavevectors": 12, "frequency_cm-1": 70, "speed_km_per_s": 6.9, "lifetime_ps": 22, "percent_of_heat": 2.6}, {"branch": 3, "at": "q = (0, 0, 1/11)", "equivalent_wavevectors": 2, "frequency_cm-1": 41, "speed_km_per_s": 6.0, "lifetime_ps": 94, "percent_of_heat": 1.7}, {"branch": 2, "at": "q = (1/11, 0, 1/11)", "equivalent_wavevectors": 12, "frequency_cm-1": 39, "speed_km_per_s": 4.0, "lifetime_ps": 42, "percent_of_heat": 1.7}, {"branch": 3, "at": "q = (1/11, 1/11, 0)", "equivalent_wavevectors": 6, "frequency_cm-1": 86, "speed_km_per_s": 7.0, "lifetime_ps": 28, "percent_of_heat": 1.4}, {"branch": 1, "at": "q = (1/11, 1/11, 0)", "equivalent_wavevectors": 6, "frequency_cm-1": 44, "speed_km_per_s": 3.7, "lifetime_ps": 92, "percent_of_heat": 1.3}], "heat_capacity_weighted_anharmonic_linewidth_percent_of_frequency": 0.66, "cubic_forces_at_classical_thermal_displacements_percent_of_harmonic": 13, "four_phonon_percent_of_heat_carrying_phonons_scattering": 3, "tunnelling_percent_of_conductivity": 1}, "structure": {"cell": {"a": 5.092, "c": 4.53}, "sites": [["Pd", "2c", "1/3", "2/3", 0], ["Zr", "1b", 0, 0, 0.5], ["O", "6k", 0.3426, 0, 0.2369]], "relaxed_in": "r²SCAN", "starting_structure": "a calculated one from the Alexandria database"}, "ground_state": {"method": "r²SCAN", "program": "dft", "energy_above_hull_meV_per_atom": 53, "magnetic_order": "none"}, "notes_on_the_results": {"notes": ["The conductivity would be 3% higher without four-phonon scattering, and unchanged in the relaxation-time approximation.", "Our own correction for the longest sound waves, which phono3py's mesh samples poorly, gives 10% of the conductivity.", "By the fitted force constants, the lowest optical mode at Γ is 194 cm⁻¹, moving the atoms mostly along c, with 66% of its kinetic energy on Zr and 26% on O; and the lowest mode of the waves that double the cell, at L, is 90 cm⁻¹, with 47% of its kinetic energy on Pd, 39% on Zr and 14% on O. A mode can be low because its atoms are heavy, so these shares needn't show which atom is held most loosely.", "A separate calculation of its harmonic spectrum, by frozen waves, found no imaginary mode at its own wavevectors."]}, "run_times": {"this_property": ["Drawing of randomly displaced supercells: 1 s on 4 vCPUs (AMD EPYC).", "r²SCAN single point, 60 runs: from 11 s (27 atoms, 24 k-points) to 42 s (45 atoms, 12 k-points) on 4 vCPUs, summing to 29 min.", "r²SCAN single point, 44 runs: from 9 s to 24 s (both of those: 45 atoms, 16 k-points) on 16 vCPUs, summing to 11 min.", "r²SCAN DFPT permittivity and Born charges with their ground state (9 atoms, 150 k-points, further k-points of its own for the field's response): 25 s on 16 vCPUs (Intel Xeon).", "phono3py and FourPhonon, phonon Boltzmann transport with three-phonon scattering and randomly sampled four-phonon processes, after a fit of force constants to given forces (9 atoms, 1,331 three-phonon q-points): 5.0 min on 16 vCPUs (AMD EPYC).", "Together these used 6.2 vCPU-hours."]}}